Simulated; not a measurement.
{"formula": "NbMn4P2", "space_group": "P4_2/mnm", "property": "magnetocrystalline anisotropy and orbital moments", "method": {"name": "r²SCAN with spin–orbit coupling, in the projected form, by second variation, summed by tetrahedra, without the spins' canting", "program": "dft", "known_error": "On 20 ferromagnetic metals in our tests, given their measured structures and orders, it had the measured easy direction for 16 and the anisotropy constant within a factor of two for 10, but another order can reverse its sign. r²SCAN has no unique form for spins that can tilt. On 60 random magnets with small cells, in the DFT code but with smearing, older PAW data and coarser k-meshes, the spin–orbit part in its multicollinear form, which we trust less, differed from the projected form's by a median of 21%, and had the other sign for 6."}, "notes": ["The anisotropy is for 0 K, and includes the dipolar energy. We haven't tested the orbital moments against measurements.", "The remaining notes are on the crystal's structure and ground state.", "r²SCAN can give a metal moments that are too large, or that the real one lacks, and can choose the wrong order."], "values": {"anisotropy_constant_MJ_per_m3": 0.46, "anisotropy_energy_meV_per_magnetic_atom": 0.062, "easy_axis": "c", "direction_is_clear_of_the_k_point_error": true, "orbital_moments_μB": {"spins along c": {"Mn": 0.023}, "spins along a": {"Mn": 0.019}}}, "structure": {"cell": {"a": 6.813, "c": 3.746}, "sites": [["Nb", "2a", 0, 0, 0], ["Mn", "8i", 0.1546, 0.5919, 0], ["P", "4f", 0.2872, 0.2872, 0]], "relaxed_in": "r²SCAN", "starting_structure": "a calculated one, made by putting other elements into a structure from the Materials Project or the Crystallography Open Database and relaxing it with the learned potential PET-OMat"}, "ground_state": {"method": "r²SCAN", "program": "dft", "energy_above_hull_meV_per_atom": 127, "magnetic_order": "antiferromagnetic"}, "notes_on_the_results": {"notes": ["In the calculated order, spins are parallel out to 2.45 Å, and opposed in all of the Mn–Mn pairs at 2.55 Å. The real crystal's pattern can be another.", "Spin–orbit coupling is added to the collinear state by second variation. In r²SCAN the spin moments within atomic spheres are Mn ±2.13 μB.", "The easy axis is c. Spins at right angles to it, along a, cost 0.062 meV per magnetic atom more, so K = 0.46 MJ/m³, to within about 0.02 from the k-points and how they are summed.", "In meV per magnetic atom, the energy along a less that along c is made of +0.101 from spin–orbit coupling in second variation with smearing, −0.001 from removing the smearing and −0.038 from the dipolar fields between the atoms (without a sample's shape). Half the change in each element's spin–orbit energy is Nb +0.001, Mn +0.098, P −0.001. That splits what two elements cause together equally between them, and would add up to the first part if second order were exact.", "Orbital moments are means over a site's atoms, projected on orthogonalised (Löwdin) atomic orbitals, in second variation, and positive where parallel to the atom's spin.", "The dipolar part is summed over the spin density of the run without spin–orbit coupling. It leaves out each atom's field on itself, taking an atom to be all the points that lie nearest to it. With touching spheres as the atoms, it would be −0.037 meV per magnetic atom, in place of −0.038.", "In its projected form, r²SCAN sees the spin density only along the direction that is being tested, so a tilt of the spins away from that direction has no exchange field. Symmetry lets the spins cant when they lie along some of these directions. The projected form leaves out the energy of that canting, which can exceed the whole anisotropy, and reverse its sign.", "The finest k-mesh has 2,000 points. The directions' energies are summed on it by tetrahedra, which have no smearing but converge more slowly with the k-mesh. The density, the spin and orbital moments and the elements' shares have a Gaussian smearing of 0.1 eV. The PAW data and the cutoff, of 528 eV, are the defaults of the DFT code."]}, "run_times": {"this_property": ["r²SCAN single point (14 atoms, 250 k-points, spin-polarised): 88 s on 4 vCPUs (Intel Xeon).", "NumPy and SciPy, dipolar sum over the spin density: 19 s on 4 vCPUs (Intel Xeon).", "r²SCAN single point with force-theorem magnetic anisotropy, continued from the converged state (14 atoms, 250 k-points, 2,000-point k-mesh for the non-self-consistent bands, spin-polarised): 13 min on 4 vCPUs (Intel Xeon).", "Together these used 61 vCPU-minutes."]}}